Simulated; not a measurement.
{"material": "amorphous La₇₆Sc₂₄ oxide", "family": "amorphous high-κ oxides", "design": {"base": "La", "second": "Sc", "second_percent": 24, "third": null, "third_percent": 0, "fourth": null, "fourth_percent": 0, "nitrogen": 0}, "nominal_atomic_percent": {"La": 30.4, "O": 60.0, "Sc": 9.6}, "method": "One cell of this glass, which learned potentials quenched from the melt and DFT then relaxed. One cell's values scatter about the glass's. Springs kept the hot anions from pairing. So fast a quench leaves more disorder than a real glass has, and the composition may really crystallise or unmix. VASP then calculated the cells in r²SCAN+rVV10 at one k-point, without spin. A cell counts as relaxed if no force is over 0.15 eV/Å. A learned potential proposes how the ions follow a strain or a field, and directions in which it slides are pinned. That can leave one cell's modulus a fifth too high. The moduli are Voigt's averages, an upper bound. Neighbours are counted within 1.32 times the cation's usual distance to its three nearest anions, and their means are over the cations. The mean bond length averages each kind of bond's median. The formation energy is from the elements' crystals and molecules, whose runs had their own cutoff and k-meshes, with no correction. The electrons' responses are plain r²SCAN's. The spectrum is of independent electrons on a finer mesh, with the empty bands raised by HSE06's shift. Tauc's line is fitted where α is 30,000 to 200,000 per cm, and no gap is given where it ends well below the cells' lowest transitions. The index is at 633 nm, from ε∞ in a finite field, with that spectrum's dispersion.", "check_against_measurements": {"summary": "Against measurements on dense films and bulk glasses of oxides and oxynitrides, this method's mean error, and its root-mean-square error in a change, were: density 1% low and 5% (45 cases); Young's modulus 18% low and 21% (29 cases); index 1% high and 3% (34 cases); dielectric constant κ 3% low and 37% (76 cases); Tauc gap 13% low and 23% (31 cases, and 1 with no value). Over amorphous materials of all sorts, they were 1% high and 2% for 50 bond lengths, and 1% high and 13% for 53 coordination numbers. No formation energy or thermal conductivity was compared.", "properties": {"density": {"bar": "met", "least_change_taken_as_resolved": "12%"}, "Young's modulus": {"bar": "missed, with an error in a change of 21% (23% among films), against a bar of 11% and 64% for predicting no change", "least_change_taken_as_resolved": "26%"}, "refractive index": {"bar": "missed, with an error in a change of 4.1% among films, against a bar of 3.5% and 19% for predicting no change", "least_change_taken_as_resolved": "7%"}, "dielectric constant κ": {"bar": "missed, with an error in a change of 37% (45% among films), against a bar of 15% and 90% for predicting no change", "least_change_taken_as_resolved": "57%"}, "Tauc gap": {"bar": "missed, with an error in a change of 23%, against a bar of 9% and 39% for predicting no change", "least_change_taken_as_resolved": "26%"}, "mean bond length": {"bar": "missed, with an error in a change of 2.7% among films, against a bar of 2% and 22% for predicting no change", "least_change_taken_as_resolved": "4%"}, "mean coordination number": {"bar": "missed, with an error in a change of 13% (15% among films), against a bar of 10% and 69% for predicting no change", "least_change_taken_as_resolved": "17%"}}}, "known_limit": "In the comparison with measurements, five of nine films with much La or Zr had a calculated κ of 1.6 to 1.8 times the measured one, though two of LaLuO₃ had a third too little. So a rise in κ that comes from adding either may not be real.", "atoms_in_the_cell": {"La": 30, "O": 60, "Sc": 10}, "density_g_per_cm3": 5.812, "mean_coordination": 6.175, "mean_bond_length_angstrom": 2.379, "formation_energy_ev_per_atom": -3.684, "failures": ["It gave no elastic constants. They came out unstable, which this method's noise can cause."], "structure_from_the_learned_potential": {"cubic_cell_side_angstrom": 11.664, "positions_angstrom": {"La": [[7.419, 6.668, 3.444], [7.465, 10.938, 10.328], [9.448, 8.477, 0.555], [5.746, 5.354, 10.692], [3.719, 7.297, 4.508], [9.929, 8.933, 4.345], [2.673, 3.133, 11.314], [5.127, 2.16, 4.957], [1.073, 9.521, 1.929], [3.504, 10.975, 10.866], [10.102, 11.253, 7.744], [0.201, 2.732, 8.645], [5.701, 9.635, 2.236], [2.032, 3.515, 4.985], [6.119, 1.798, 1.299], [11.062, 3.35, 2.275], [0.214, 8.59, 9.536], [6.234, 5.237, 6.675], [8.178, 8.551, 7.468], [10.786, 5.554, 6.315], [2.13, 11.55, 7.574], [2.888, 0.865, 2.398], [3.228, 7.148, 0.594], [0.224, 0.449, 4.634], [5.29, 2.134, 8.648], [9.219, 2.27, 10.859], [8.931, 5.933, 9.527], [4.437, 8.531, 8.341], [2.798, 5.393, 8.274], [8.855, 0.283, 2.526]], "O": [[5.432, 9.971, 9.93], [9.967, 1.979, 3.891], [4.539, 3.632, 6.873], [9.936, 4.461, 11.517], [5.11, 9.112, 4.386], [7.166, 1.572, 3.85], [11.388, 9.616, 11.658], [4.169, 6.831, 9.925], [5.154, 11.642, 6.216], [4.08, 1.36, 0.286], [4.231, 3.873, 9.756], [3.856, 4.899, 0.704], [1.398, 7.268, 7.771], [4.398, 6.632, 6.755], [10.12, 4.278, 8.339], [8.745, 4.178, 5.93], [1.389, 7.243, 11.062], [3.641, 9.457, 1.022], [3.047, 1.258, 9.14], [9.271, 9.5, 9.46], [10.494, 7.048, 10.728], [2.108, 7.489, 2.744], [0.014, 2.058, 10.99], [8.821, 10.742, 5.446], [7.837, 6.423, 0.115], [6.977, 11.228, 1.1], [0.236, 11.231, 9.25], [6.394, 4.497, 4.278], [2.829, 1.144, 5.268], [8.31, 7.356, 5.381], [4.393, 2.733, 2.791], [0.156, 7.416, 4.944], [3.413, 5.047, 4.059], [9.572, 1.646, 8.582], [9.0, 4.895, 2.966], [1.302, 4.509, 9.976], [0.74, 5.132, 1.426], [2.056, 10.69, 3.71], [2.607, 9.746, 9.088], [0.125, 4.698, 4.167], [10.011, 7.205, 7.829], [6.863, 1.55, 10.481], [6.895, 6.971, 8.431], [1.572, 11.545, 0.66], [8.607, 2.551, 1.467], [10.86, 7.767, 2.299], [5.19, 6.832, 2.614], [7.045, 1.999, 6.729], [9.585, 0.159, 0.097], [1.122, 4.278, 6.988], [2.973, 9.405, 6.214], [7.561, 10.936, 7.883], [10.805, 10.695, 3.045], [4.83, 11.599, 3.226], [7.178, 4.093, 8.767], [11.639, 10.052, 6.335], [6.391, 4.216, 1.121], [0.226, 1.196, 6.848], [1.106, 2.151, 3.176], [8.119, 8.794, 2.62]], "Sc": [[3.922, 10.713, 4.883], [0.477, 6.403, 3.067], [1.183, 8.508, 6.271], [4.795, 4.702, 2.562], [11.565, 11.641, 11.193], [8.286, 3.28, 4.169], [8.531, 3.088, 7.607], [0.165, 5.627, 11.271], [8.346, 4.687, 1.108], [7.155, 0.065, 6.149]]}}, "structure_relaxed_by_dft": {"cubic_cell_side_angstrom": 11.68, "positions_angstrom": {"La": [[7.411, 6.64, 3.37], [7.463, 10.972, 10.301], [9.525, 8.582, 0.528], [5.692, 5.374, 10.803], [3.78, 7.261, 4.535], [9.828, 8.96, 4.285], [2.695, 2.951, 11.244], [5.178, 2.181, 4.965], [1.104, 9.582, 2.03], [3.422, 10.898, 10.889], [10.125, 11.287, 7.785], [0.183, 2.71, 8.648], [5.653, 9.569, 2.143], [2.078, 3.525, 5.124], [6.126, 1.743, 1.258], [11.133, 3.422, 2.334], [0.136, 8.576, 9.415], [6.151, 5.257, 6.725], [8.149, 8.618, 7.403], [10.888, 5.649, 6.413], [2.136, 11.532, 7.566], [2.901, 0.899, 2.468], [2.931, 7.014, 0.576], [0.144, 0.491, 4.643], [5.305, 2.167, 8.664], [9.292, 2.219, 10.909], [8.841, 6.019, 9.56], [4.521, 8.552, 8.359], [2.576, 5.641, 8.572], [8.851, 0.279, 2.532]], "O": [[5.416, 10.058, 9.938], [10.022, 2.013, 3.851], [4.606, 3.549, 6.835], [9.914, 4.437, 11.527], [5.157, 9.079, 4.335], [7.273, 1.485, 4.016], [11.614, 9.545, 11.629], [4.205, 6.927, 10.078], [5.302, 11.639, 6.132], [4.12, 1.241, 0.28], [4.231, 3.898, 9.772], [3.789, 4.872, 0.715], [1.169, 7.268, 7.556], [4.302, 6.631, 6.856], [10.13, 4.361, 8.467], [8.898, 4.176, 5.97], [1.441, 6.902, 10.501], [3.523, 9.306, 0.981], [3.045, 1.243, 9.191], [9.31, 9.548, 9.513], [10.494, 7.064, 10.755], [2.075, 7.505, 2.881], [0.013, 2.015, 11.081], [8.998, 10.876, 5.444], [7.841, 6.422, 0.189], [6.985, 11.174, 1.055], [0.26, 11.306, 9.279], [6.485, 4.477, 4.33], [2.942, 1.161, 5.263], [8.193, 7.429, 5.332], [4.452, 2.701, 2.76], [11.67, 7.52, 4.916], [3.51, 4.988, 4.127], [9.592, 1.679, 8.58], [9.039, 4.864, 2.958], [1.266, 4.304, 10.026], [0.708, 5.362, 1.348], [2.036, 10.725, 3.811], [2.602, 9.694, 9.052], [0.187, 4.77, 4.205], [9.925, 7.272, 7.859], [6.903, 1.578, 10.495], [6.842, 7.104, 8.398], [1.59, 11.612, 0.735], [8.596, 2.513, 1.457], [10.852, 7.868, 2.295], [5.183, 6.778, 2.573], [7.112, 2.065, 6.786], [9.635, 0.05, 0.113], [1.132, 4.319, 7.088], [3.06, 9.405, 6.206], [7.615, 10.971, 7.838], [10.813, 10.737, 3.014], [4.838, 11.534, 3.144], [7.166, 4.193, 8.779], [0.093, 10.1, 6.505], [6.384, 4.202, 1.157], [0.295, 1.241, 6.824], [1.13, 2.205, 3.248], [8.102, 8.821, 2.585]], "Sc": [[4.015, 10.71, 4.876], [0.398, 6.481, 3.108], [1.211, 8.582, 6.119], [4.773, 4.674, 2.529], [11.615, 11.614, 11.242], [8.34, 3.299, 4.257], [8.564, 3.178, 7.67], [0.058, 5.522, 11.175], [8.347, 4.638, 1.116], [7.284, 0.183, 6.081]]}}, "run_times": ["melt and quench on the learned potential PET-MAD-S 1.6 (with VASP's single points, to correct its pressure), 6 runs (100 atoms): 10,311 to 14,834 s each on 4 vCPUs (AMD EPYC).", "r²SCAN+rVV10 relaxation in VASP, 6 runs (100 atoms): 632 to 3,526 s each on 16 vCPUs (AMD EPYC, Intel Xeon).", "r²SCAN response to a field in VASP, 4 runs (100 atoms): 4,685 to 7,637 s each on 16 vCPUs (AMD EPYC).", "r²SCAN+rVV10 force constants in VASP, 4 runs (100 atoms): 1,072 to 3,645 s each on 16 vCPUs (AMD EPYC, Intel Xeon).", "r²SCAN+rVV10 elastic constants in VASP, 5 runs (100 atoms): 2,301 to 4,936 s each on 16 vCPUs (AMD EPYC, Intel Xeon).", "HSE06 levels in VASP, 4 runs (100 atoms): 422 to 668 s each on 16 vCPUs (AMD EPYC, Intel Xeon).", "r²SCAN optical spectrum in VASP, 4 runs (100 atoms): 1,412 to 2,537 s each on 16 vCPUs (AMD EPYC, Intel Xeon).", "r²SCAN+rVV10 elastic constants in VASP, with no result: 4,605 s on 16 vCPUs (AMD EPYC)."]}